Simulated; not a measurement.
{"formula": "Ca5N2Se2", "space_group": "C2/m", "property": "refractive index and optical absorption", "method": {"name": "r²SCAN by independent particles, moved to HSE06's gap, without excitons, local fields, phonons or spin–orbit coupling", "program": "dft", "known_error": "In our tests on 54 crystals with direct gaps over 1.2 eV, it missed the refractive index measured below the gap by 3% on average, while Abbe numbers were about a quarter too high, and absorption near the edge was often only half the measured."}, "notes": ["The onsets share the error of HSE06's gap. In our tests on 150 semiconductors to which it gave 1 to 4 eV, HSE06 missed the measured gap by 0.3 eV on average, and was up to about 1 eV too narrow in ionic ones.", "The remaining notes are on the crystal's structure and ground state.", "The gap in r²SCAN is typically 20 to 30% too narrow, by our tests."], "caution": "Some of these results are doubtful; see the notes after them.", "values": {"refractive_index_at_long_wavelengths": 2.3, "electronic_permittivity": 5.29, "refractive_index_at_589_nm": 2.52, "refractive_index_at_589_nm_by_polarisation": {"along b": 2.49, "along a": 2.51, "perpendicular to the ab plane": 2.55}, "birefringence_at_long_wavelengths": 0.065, "birefringence_at_589_nm": 0.064, "abbe_number": null, "onset_of_direct_absorption_at_1_per_μm_eV": 2.43, "onset_above_band_gap_eV": 0.33, "onset_of_direct_absorption_at_10_per_μm_eV": 3.18, "direct_absorption_at_589_nm_per_μm": 0.14, "efficiency_of_an_ideal_solar_cell_0.5_μm_thick_by_direct_absorption_percent": 14.8}, "structure": {"cell": {"a": 13.306, "b": 4.734, "c": 7.576, "beta": 124.6}, "sites": [["Ca", "2a", 0, 0, 0], ["Ca", "4i", 0.1165, 0, 0.7258], ["Ca", "4i", 0.3483, 0, 0.6105], ["N", "4i", 0.115, 0, 0.4176], ["Se", "4i", 0.3763, 0, 0.0384]], "relaxed_in": "r²SCAN", "starting_structure": "a calculated one from the Alexandria database"}, "ground_state": {"method": "r²SCAN", "program": "dft", "energy_above_hull_meV_per_atom": 102, "magnetic_order": "none"}, "notes_on_the_results": {"notes": ["Every transition is moved up by 0.43 eV, which makes the least direct gap 2.10 eV, as in HSE06. That is also its band gap.", "The transition across r²SCAN's least direct gap, at Γ, is weak: its Kane energy 2|p|²/m is 0.90 eV, as a mean over polarisations. The first transition at that point whose mean Kane energy is 1 eV or more lies 0.61 eV higher.", "Direct absorption that is under 1 per μm, but can still matter in a thick piece, begins at the least direct gap of 2.10 eV.", "Some polarisation reaches 1 per μm at 2.13 eV, and at 2.70 eV all of them do, a spread of 0.56 eV. The first polarisation lies at 45° from a and the last at 17° from c, 84° apart.", "Up to 9 eV, the mean ε₂, smoothed by 0.1 eV, has peaks of 5.1 at 4.1 eV and 6.4 at 6.1 eV.", "Light of 589 nm lies above the direct gap, so the index there is the real part of a complex one, which we haven't tested and which can change fast with the wavelength. The mean index rises by 0.2065 from 656 to 486 nm, for an Abbe number of 7.3, which doesn't count, since the crystal absorbs at or near those wavelengths.", "Sunlight (AM1.5G) offers 12.4 mA/cm² above the band gap of 2.10 eV, of which a film 500 nm thick on a mirror, with no reflection at its front, absorbs 9.0. With only the radiative loss of a perfect absorber with that gap, a film's efficiency would be 14.8%."]}, "run_times": {"this_property": ["HSE06 single point with band energies (9 atoms, 45 k-points, bands at 4 k-points): 14 s on 16 vCPUs (Intel Xeon).", "r²SCAN single point with independent-particle optics (9 atoms, 96 k-points, 48-point k-mesh for the optics, 109 bands, k·p interpolation between the k-points): 88 s on 4 vCPUs (Intel Xeon).", "r²SCAN single point with independent-particle optics (9 atoms, 96 k-points, 1 k-point for the optics, 41 empty bands): 26 s on 4 vCPUs (Intel Xeon).", "Together these used 11 vCPU-minutes."]}}